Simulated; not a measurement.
{"material": "La₄Rh₃ on Si(111)", "family": "metallic compounds on silicon and germanium", "design": {"semiconductor": "Si", "face": "(111)", "contact": "La4Rh3"}, "name": "La₄Rh₃ on Si(111)", "semiconductor": "Si", "semiconductor_face": "(111)", "contact": "La4Rh3", "contact_structure": "relaxed from COD 1541074", "contact_space_group": "I-43d", "spin": "none, so any magnetic order is left out", "terminating_element": null, "segregated_element": null, "method": "Periodic cells of alternating semiconductor and contact, each with two interfaces and its own orientation of the contact, which takes the strain. The learned potential PET-MAD chose each cell's endings and arrangement. Our DFT code then relaxed all but the semiconductor's middle in r²SCAN (PAW, 480 eV). A barrier joins r²SCAN's Fermi level to the bulk's HSE06 band edges through the electrostatic potential in that middle, with spin–orbit coupling in the valence edge. It and the interface energy are means of the cell's two interfaces. The interface energy is against the bulk semiconductor and the strained contact, whose strain energy is the learned potential's, at the chemical potentials given, which are in the middle of any range that is left free, and against the pure element for any added atoms. That with no reservoir has each cell at the potentials that favour it least, of those that the two crystals allow. A relaxation has settled once its forces are under 0.12 eV/Å and the next step promises under 0.03 eV, or once they are under 0.35 eV/Å and two steps have gained under 0.03 eV.", "check_against_measurements": {"summary": "This method failed its comparison with measurements on such contacts. Against published barriers of 12 compound contacts on Si and Ge, half of them sputtered nitrides and most with one reading, it was 0.30 eV off (root mean square). The difference between two contacts was 0.36 eV off, which is worse than the 0.26 eV of predicting none, and had the right sign in only 7 of 18 pairs that differ by 0.2 eV or more. Three of the nitrides, including the worst miss, had an amorphous layer at the interface, which the calculation lacks, but it fails without them too. SiGe and interface energies are unchecked. So these values are this method's, and aren't known to be a real contact's.", "properties": {}}, "notes": ["every interface is clean and at 0 K; the search lets the outer 3 to 4 Å of each crystal mix, which for a reactive metal can take up most or all of the contact, as that may be only 11 Å thick", "the search is short and can miss the lowest arrangement, and the barriers have no image lowering or band bending", "the k-mesh is shifted to leave out the zone's centre, so states at a band's very edge aren't sampled; a negative barrier means that the Fermi level lies in the band, and its size is rough", "VASP supplied the band edges' small steps from the k-mesh to the true extrema, and the spin–orbit shift"], "caution": "Some of these results are doubtful; see the notes after them.", "electron_barrier_eV": 0.28, "hole_barrier_eV": 0.84, "hse06_band_gap_eV": 1.12, "interface_energy_J_per_m2": -0.21, "interface_energy_with_no_reservoir_J_per_m2": -0.17, "values_are": "means over the cells", "cells_without_a_result": 0, "barrier_standard_error_eV": 0.14, "barrier_standard_error_is": "from the 0.14 eV by which such a contact's cells usually scatter", "chemical_potentials_against_the_elements_eV": {"Si": 0.0, "La": -0.65, "Rh": -0.87}, "cells": [{"contact_face": "(211)", "contact_strains_percent": [4.8, -1.2], "area_angstrom2": 102.5, "formula": "La34Rh26Si128", "electron_barrier_eV": 0.28, "hole_barrier_eV": 0.84, "interface_energy_J_per_m2": -0.21, "k_mesh": [4, 2, 1], "largest_force_eV_per_angstrom": 0.078, "relaxation_settled": true, "thickest_mixed_layer_angstrom": 3.1, "contact_atoms": 60, "contact_atoms_over_3.6_angstrom_from_the_semiconductors": 33, "structure_from_the_learned_potential": {"lattice_angstrom": [[7.693, 0.0, 0.0], [0.0, 13.324, 0.0], [1.727, 5.789, 39.441]], "species": ["La", "Rh", "La", "Rh", "Rh", "Rh", "La", "La", "La", "La", "La", "La", "Si", "Rh", "Rh", "Si", "Si", "Si", "Rh", "Si", "Si", "Si", "Si", "Si", "Si", "Si", "Si", "Si", "Si", "Si", "La", "Si", "Si", "Si", "Si", "Si", "Si", "Si", "Si", "Si", "Si", "Si", "Si", "Si", "Si", "Si", "Si", "Si", "Si", "Si", "Si", "Si", "Si", "Si", "Si", "Si", "Si", "Si", "Si", "Si", "Si", "Si", "Si", "Si", "Si", "Si", "Si", "Si", "Si", "Si", "Si", "Si", "Si", "Si", "Si", "Si", "Si", "Si", "Si", "Si", "Si", "Si", "Si", "Si", "Si", "Si", "Si", "Si", "Si", "Si", "Si", "Si", "Si", "Si", "Si", "Si", "Si", "Si", "Si", "Si", "Si", "Si", "Si", "Si", "Si", "Si", "Si", "Si", "Si", "Si", "Si", "Si", "Si", "Si", "Si", "Si", "Si", "Si", "Si", "Si", "Si", "Si", "Si", "Si", "Si", "Si", "Si", "Si", "La", "Si", "Si", "Si", "Si", "Si", "Si", "Si", "Si", "Si", "Si", "Si", "Rh", "Rh", "Rh", "Si", "Si", "Rh", "La", "Si", "Si", "Si", "La", "Rh", "La", "La", "La", "La", "La", "La", "Rh", "Rh", "Rh", "La", "La", "Rh", "Rh", "Rh", "La", "La", "La", "La", "La", "La", "Rh", "Rh", "Rh", "La", "La", "Rh", "Rh", "Rh", "La", "La", "La", "La", "La", "La", "Rh", "Rh"], "cartesian_positions_angstrom": [[0.092, 12.611, -15.655], [7.37, 9.22, -15.75], [4.172, 7.129, -15.669], [3.582, 10.749, -15.68], [5.955, 4.885, -15.653], [1.531, 1.482, -14.795], [0.453, 6.73, -14.298], [3.954, 13.262, -13.993], [2.956, 3.797, -13.958], [6.637, 2.636, -13.744], [1.878, 10.021, -13.704], [5.701, 9.794, -13.695], [5.556, 5.552, -13.333], [0.172, 12.996, -12.71], [3.668, 6.968, -12.733], [1.676, 1.444, -12.364], [1.976, 5.574, -11.838], [4.243, 2.141, -11.656], [7.475, 4.682, -11.741], [5.888, 12.211, -11.576], [2.074, 12.242, -11.57], [7.685, 8.902, -11.462], [3.774, 8.969, -11.438], [1.653, 3.346, -10.869], [3.976, 0.018, -10.672], [5.775, 10.015, -10.569], [7.401, 0.501, -10.552], [6.547, 2.727, -10.55], [1.856, 10.105, -10.552], [0.272, 6.766, -10.543], [4.681, 4.92, -10.517], [2.735, 7.197, -10.318], [1.954, 3.302, -8.428], [3.882, 13.319, -8.298], [0.042, 13.336, -8.276], [5.757, 10.0, -8.235], [5.904, 3.228, -8.238], [1.906, 10.011, -8.219], [7.626, 6.634, -8.218], [3.712, 6.674, -8.174], [1.965, 1.119, -7.498], [3.869, 4.376, -7.509], [5.698, 7.767, -7.48], [0.074, 4.414, -7.464], [7.684, 11.119, -7.467], [3.839, 11.113, -7.46], [5.797, 1.049, -7.428], [1.813, 7.796, -7.407], [5.77, 7.773, -5.104], [1.923, 7.773, -5.104], [0.0, 11.104, -5.104], [5.77, 1.11, -5.104], [3.846, 11.104, -5.104], [1.923, 1.11, -5.104], [0.0, 4.442, -5.104], [3.846, 4.442, -5.104], [0.0, 8.883, -4.318], [3.846, 8.883, -4.318], [1.923, 12.214, -4.318], [0.0, 2.221, -4.318], [5.77, 12.214, -4.318], [3.846, 2.221, -4.318], [1.923, 5.552, -4.318], [5.77, 5.552, -4.318], [0.0, 8.883, -1.963], [3.846, 8.883, -1.963], [1.923, 12.214, -1.963], [0.0, 2.221, -1.963], [5.77, 12.214, -1.963], [3.846, 2.221, -1.963], [1.923, 5.552, -1.963], [5.77, 5.552, -1.963], [1.923, 9.993, -1.178], [5.77, 9.993, -1.178], [3.846, 13.324, -1.178], [1.923, 3.331, -1.178], [0.0, 0.0, -1.178], [5.77, 3.331, -1.178], [3.846, 6.662, -1.178], [0.0, 6.662, -1.178], [1.923, 9.993, 1.178], [5.77, 9.993, 1.178], [3.846, 13.324, 1.178], [1.923, 3.331, 1.178], [7.693, 13.324, 1.178], [5.77, 3.331, 1.178], [3.846, 6.662, 1.178], [7.693, 6.662, 1.178], [3.846, 11.104, 1.963], [0.0, 11.104, 1.963], [5.77, 1.11, 1.963], [3.846, 4.442, 1.963], [1.923, 1.11, 1.963], [0.0, 4.442, 1.963], [5.77, 7.773, 1.963], [1.923, 7.773, 1.963], [3.846, 11.104, 4.318], [7.693, 11.104, 4.318], [5.77, 1.11, 4.318], [3.846, 4.442, 4.318], [1.923, 1.11, 4.318], [7.693, 4.442, 4.318], [5.77, 7.773, 4.318], [1.923, 7.773, 4.318], [5.77, 12.214, 5.104], [1.923, 12.214, 5.104], [0.0, 2.221, 5.104], [5.77, 5.552, 5.104], [3.846, 2.221, 5.104], [1.923, 5.552, 5.104], [0.0, 8.883, 5.104], [3.846, 8.883, 5.104], [1.765, 12.104, 7.39], [1.951, 5.578, 7.441], [3.861, 8.863, 7.441], [0.031, 8.851, 7.452], [7.673, 2.24, 7.458], [3.85, 2.179, 7.498], [5.686, 12.196, 7.507], [5.794, 5.629, 7.536], [1.936, 3.338, 8.152], [5.793, 9.949, 8.204], [1.948, 9.938, 8.257], [3.602, 13.178, 8.245], [7.664, 0.017, 8.255], [5.792, 3.406, 8.3], [0.095, 6.693, 8.365], [3.824, 6.687, 8.348], [5.434, 0.934, 10.172], [2.03, 3.435, 10.464], [5.907, 9.65, 10.52], [2.277, 10.092, 10.594], [2.812, 12.593, 10.588], [0.608, 0.158, 10.612], [0.847, 7.124, 10.668], [6.039, 3.762, 10.709], [3.282, 6.984, 10.697], [0.328, 4.779, 11.406], [7.139, 11.533, 11.623], [3.888, 4.5, 11.46], [0.255, 9.272, 11.718], [0.238, 2.218, 11.788], [4.041, 9.034, 11.847], [4.79, 11.28, 12.093], [2.595, 1.959, 12.311], [4.074, 0.126, 12.49], [5.913, 6.586, 12.524], [6.783, 0.456, 12.876], [2.058, 8.39, 12.971], [6.053, 9.552, 13.232], [1.956, 11.566, 13.441], [7.517, 4.407, 13.754], [2.274, 5.353, 14.007], [5.052, 2.783, 14.189], [6.01, 12.036, 15.029], [0.926, 1.921, 14.973], [3.95, 8.664, 15.292], [0.303, 8.752, 15.362], [4.823, 5.73, 15.273], [1.789, 11.082, 16.126], [3.036, 3.209, 16.448], [7.035, 5.221, 16.714], [3.476, 13.372, 16.91], [6.396, 1.32, 16.812], [1.071, 7.319, 17.59], [4.608, 10.778, 17.202], [7.611, 12.327, 18.055], [3.428, 5.706, 17.828], [2.277, 9.702, 18.708], [6.078, 8.617, 18.621], [1.176, 2.665, 18.67], [4.995, 2.604, 18.738], [5.99, 5.392, 19.322], [2.409, 0.312, 19.452], [7.566, 10.214, 20.515], [4.848, 12.003, 20.204], [0.755, 6.418, 20.384], [3.708, 7.638, 20.053], [6.834, 0.86, 20.154], [2.622, 4.339, 20.569], [4.787, 5.723, 21.814], [1.08, 12.556, 21.628], [7.323, 2.981, 21.851], [3.482, 1.932, 21.88], [5.861, 9.053, 22.28], [2.169, 9.034, 22.383], [3.723, 11.416, 22.793], [-0.111, 6.976, 23.181]]}, "structure_relaxed_in_r2scan": {"lattice_angstrom": [[7.693, 0.0, 0.0], [0.0, 13.324, 0.0], [1.779, 5.934, 39.654]], "species": ["La", "Rh", "La", "Rh", "Rh", "Rh", "La", "La", "La", "La", "La", "La", "Si", "Rh", "Rh", "Si", "Si", "Si", "Rh", "Si", "Si", "Si", "Si", "Si", "Si", "Si", "Si", "Si", "Si", "Si", "La", "Si", "Si", "Si", "Si", "Si", "Si", "Si", "Si", "Si", "Si", "Si", "Si", "Si", "Si", "Si", "Si", "Si", "Si", "Si", "Si", "Si", "Si", "Si", "Si", "Si", "Si", "Si", "Si", "Si", "Si", "Si", "Si", "Si", "Si", "Si", "Si", "Si", "Si", "Si", "Si", "Si", "Si", "Si", "Si", "Si", "Si", "Si", "Si", "Si", "Si", "Si", "Si", "Si", "Si", "Si", "Si", "Si", "Si", "Si", "Si", "Si", "Si", "Si", "Si", "Si", "Si", "Si", "Si", "Si", "Si", "Si", "Si", "Si", "Si", "Si", "Si", "Si", "Si", "Si", "Si", "Si", "Si", "Si", "Si", "Si", "Si", "Si", "Si", "Si", "Si", "Si", "Si", "Si", "Si", "Si", "Si", "Si", "La", "Si", "Si", "Si", "Si", "Si", "Si", "Si", "Si", "Si", "Si", "Si", "Rh", "Rh", "Rh", "Si", "Si", "Rh", "La", "Si", "Si", "Si", "La", "Rh", "La", "La", "La", "La", "La", "La", "Rh", "Rh", "Rh", "La", "La", "Rh", "Rh", "Rh", "La", "La", "La", "La", "La", "La", "Rh", "Rh", "Rh", "La", "La", "Rh", "Rh", "Rh", "La", "La", "La", "La", "La", "La", "Rh", "Rh"], "cartesian_positions_angstrom": [[0.099, 12.576, -15.702], [7.241, 9.108, -15.765], [4.181, 7.059, -15.686], [3.443, 10.845, -15.666], [6.059, 4.847, -15.634], [1.517, 1.417, -14.731], [0.415, 6.734, -14.288], [3.93, 13.2, -13.968], [2.911, 3.77, -13.986], [6.611, 2.581, -13.873], [1.839, 9.989, -13.702], [5.695, 9.8, -13.689], [5.541, 5.471, -13.335], [0.232, 13.021, -12.696], [3.666, 6.93, -12.689], [1.669, 1.479, -12.301], [1.952, 5.516, -11.87], [4.334, 2.105, -11.717], [7.445, 4.655, -11.704], [5.923, 12.191, -11.603], [2.108, 12.185, -11.598], [7.685, 8.857, -11.446], [3.776, 8.919, -11.424], [1.605, 3.34, -10.833], [4.002, -0.007, -10.716], [5.782, 9.998, -10.58], [7.371, 0.471, -10.556], [6.538, 2.684, -10.571], [1.856, 10.083, -10.547], [0.256, 6.715, -10.531], [4.701, 4.92, -10.528], [2.685, 7.15, -10.33], [1.939, 3.295, -8.411], [3.873, 13.311, -8.331], [0.043, 13.314, -8.286], [5.75, 9.994, -8.243], [5.89, 3.196, -8.256], [1.896, 9.996, -8.216], [7.627, 6.626, -8.207], [3.7, 6.655, -8.185], [1.958, 1.106, -7.503], [3.866, 4.362, -7.499], [5.693, 7.763, -7.482], [0.052, 4.399, -7.462], [7.678, 11.109, -7.464], [3.831, 11.112, -7.47], [5.797, 1.024, -7.437], [1.812, 7.783, -7.403], [5.77, 7.773, -5.104], [1.923, 7.773, -5.104], [0.0, 11.104, -5.104], [5.77, 1.11, -5.104], [3.846, 11.104, -5.104], [1.923, 1.11, -5.104], [0.0, 4.442, -5.104], [3.846, 4.442, -5.104], [0.0, 8.883, -4.318], [3.846, 8.883, -4.318], [1.923, 12.214, -4.318], [0.0, 2.221, -4.318], [5.77, 12.214, -4.318], [3.846, 2.221, -4.318], [1.923, 5.552, -4.318], [5.77, 5.552, -4.318], [0.0, 8.883, -1.963], [3.846, 8.883, -1.963], [1.923, 12.214, -1.963], [0.0, 2.221, -1.963], [5.77, 12.214, -1.963], [3.846, 2.221, -1.963], [1.923, 5.552, -1.963], [5.77, 5.552, -1.963], [1.923, 9.993, -1.178], [5.77, 9.993, -1.178], [3.846, 13.324, -1.178], [1.923, 3.331, -1.178], [0.0, 0.0, -1.178], [5.77, 3.331, -1.178], [3.846, 6.662, -1.178], [0.0, 6.662, -1.178], [1.923, 9.993, 1.178], [5.77, 9.993, 1.178], [3.846, 13.324, 1.178], [1.923, 3.331, 1.178], [7.693, 13.324, 1.178], [5.77, 3.331, 1.178], [3.846, 6.662, 1.178], [7.693, 6.662, 1.178], [3.846, 11.104, 1.963], [0.0, 11.104, 1.963], [5.77, 1.11, 1.963], [3.846, 4.442, 1.963], [1.923, 1.11, 1.963], [0.0, 4.442, 1.963], [5.77, 7.773, 1.963], [1.923, 7.773, 1.963], [3.846, 11.104, 4.318], [7.693, 11.104, 4.318], [5.77, 1.11, 4.318], [3.846, 4.442, 4.318], [1.923, 1.11, 4.318], [7.693, 4.442, 4.318], [5.77, 7.773, 4.318], [1.923, 7.773, 4.318], [5.77, 12.214, 5.104], [1.923, 12.214, 5.104], [0.0, 2.221, 5.104], [5.77, 5.552, 5.104], [3.846, 2.221, 5.104], [1.923, 5.552, 5.104], [0.0, 8.883, 5.104], [3.846, 8.883, 5.104], [1.76, 12.098, 7.386], [1.947, 5.567, 7.444], [3.852, 8.871, 7.44], [0.029, 8.851, 7.455], [7.68, 2.246, 7.464], [3.847, 2.176, 7.495], [5.681, 12.205, 7.503], [5.787, 5.635, 7.538], [1.943, 3.335, 8.196], [5.79, 9.969, 8.215], [1.941, 9.948, 8.274], [3.585, 13.168, 8.249], [7.671, 0.015, 8.259], [5.788, 3.416, 8.314], [0.092, 6.683, 8.367], [3.813, 6.689, 8.34], [5.41, 0.965, 10.178], [2.041, 3.39, 10.512], [5.915, 9.66, 10.525], [2.232, 10.089, 10.619], [2.776, 12.582, 10.637], [0.574, 0.149, 10.642], [0.824, 7.078, 10.677], [6.058, 3.739, 10.752], [3.264, 6.964, 10.675], [0.366, 4.735, 11.495], [7.115, 11.505, 11.698], [3.87, 4.486, 11.516], [0.241, 9.228, 11.767], [0.252, 2.208, 11.831], [4.013, 9.003, 11.826], [4.773, 11.228, 12.139], [2.669, 1.939, 12.362], [4.166, 0.117, 12.45], [5.908, 6.577, 12.423], [6.751, 0.482, 12.95], [2.062, 8.338, 13.022], [6.005, 9.456, 13.24], [1.953, 11.503, 13.471], [7.585, 4.488, 13.82], [2.37, 5.319, 14.223], [5.11, 2.864, 14.256], [6.11, 11.88, 14.981], [0.976, 1.898, 15.023], [3.94, 8.576, 15.322], [0.227, 8.51, 15.332], [5.162, 5.956, 15.325], [1.608, 11.177, 16.069], [3.061, 3.11, 16.582], [7.216, 5.05, 16.894], [3.477, 13.313, 16.88], [6.448, 1.504, 16.688], [1.374, 7.246, 17.425], [4.597, 10.854, 17.165], [7.456, 12.518, 18.101], [3.635, 5.677, 17.97], [2.24, 9.745, 18.643], [6.14, 8.731, 18.64], [1.247, 2.562, 18.877], [5.058, 2.418, 18.896], [6.303, 4.892, 19.495], [2.552, 0.107, 19.484], [7.686, 10.151, 20.453], [4.743, 11.861, 20.452], [0.848, 6.424, 20.378], [3.947, 8.186, 20.365], [6.45, 0.773, 20.802], [2.652, 4.242, 20.7], [4.775, 5.827, 21.813], [1.024, 12.593, 21.649], [7.318, 3.134, 22.074], [3.549, 1.941, 22.123], [6.077, 9.12, 22.474], [2.324, 9.101, 22.492], [3.704, 11.542, 23.103], [-0.258, 6.564, 23.185]]}}], "notes_on_the_results": {"notes": ["in its cell the two crystals have mixed, so the interface isn't abrupt: the barrier there is that of the mixed layer found, and not of the contact's own crystal and face, and the interface energy includes the heat of that reaction, as far as this thin cell and short search let it go"]}, "run_times": ["structure search with the learned potential PET-MAD (188 atoms): 1,087 s on 16 vCPUs (AMD EPYC).", "r²SCAN relaxation in our DFT code (188 atoms): 454 s on 16 vCPUs (AMD EPYC).", "r²SCAN single point in our DFT code (188 atoms): 987 s on 16 vCPUs (AMD EPYC)."]}